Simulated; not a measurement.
{"formula": "YCuSnSe2S", "space_group": "Cmcm", "property": "Seebeck coefficient against doping and temperature", "of": {"carriers": "holes"}, "method": {"name": "Boltzmann equation at a constant relaxation time, on r²SCAN's bands with spin–orbit coupling", "program": "The DFT code and BoltzTraP2 26.3.1", "known_error": "In our only tests with gaps over 1 eV in r²SCAN, on three oxides and TiCoSb, whose gaps reach 2.2 eV, it fell short of all 14 measured coefficients, typically by a third. Our checks add no k-points between the lines that a note describes, so a value can occasionally be off by several times what they show, above all where many bands cross near an edge, as in a supercell."}, "notes": ["Each mass is that of one parabolic band with as many holes and the same conductivity or Seebeck coefficient.", "The values without an axis are for grains of all orientations side by side.", "While one sign of carrier conducts, the coefficient depends on how the relaxation time changes with energy, and not on its length. The second set of values has scattering in proportion to the density of states, which in doped crystals missed measurements by more, nearly always falling short, and sometimes had the wrong sign.", "Doping only moves the Fermi level in the static crystal's bands, which is crude at 10²¹ per cm³. Phonon drag and polarons are left out, and whether the crystal can be so doped or so heated isn't calculated.", "The remaining notes are on the crystal's structure and ground state.", "r²SCAN puts Cu's and Ag's filled d levels too high, so such a compound's gap is typically 0.6 to 1.1 eV too narrow, and can close."], "caution": "Some of these results are doubtful; see the notes after them.", "structure": {"cell": {"a": 3.982, "b": 13.291, "c": 10.252}, "sites": [["Y", "4a", 0, 0, 0], ["Cu", "4c", 0, 0.4762, 0.25], ["Sn", "4c", 0, 0.7471, 0.25], ["Se", "8f", 0, 0.3556, 0.0689], ["S", "4c", 0, 0.0743, 0.25]], "relaxed_in": "r²SCAN", "starting_structure": "a calculated one from the Open Quantum Materials Database"}, "values": {"net_doping_per_cm3": [1e+18, 1e+19, 1e+20, 1e+21], "seebeck_coefficient_microvolt_per_K": {"300 K": [506, 315, 166, 89], "600 K": [674, 477, 292, 138], "900 K": [741, 549, 355, 175]}, "seebeck_coefficient_with_scattering_by_density_of_states_microvolt_per_K": {"300 K": [408, 214, 54, 69], "600 K": [545, 348, 170, 86], "900 K": [630, 437, 248, 109]}, "seebeck_coefficient_by_axis_microvolt_per_K": {"a": {"300 K": [517, 326, 188, 102], "600 K": [706, 509, 323, 156], "900 K": [766, 574, 379, 190]}, "b": {"300 K": [502, 310, 157, 85], "600 K": [657, 460, 275, 121], "900 K": [719, 527, 332, 152]}, "c": {"300 K": [499, 306, 148, null], "600 K": [635, 438, 251, 123], "900 K": [721, 532, 340, 189]}}, "conductivity_over_relaxation_time_1e18_per_ohm_m_s": {"300 K": [0.025, 0.24, 1.9, 15], "600 K": [0.018, 0.17, 1.7, 15], "900 K": [0.016, 0.16, 1.5, 15]}, "conductivity_over_relaxation_time_by_axis_1e18_per_ohm_m_s": {"a": {"300 K": [0.024, 0.24, 1.9, 21], "600 K": [0.021, 0.21, 2.1, 22], "900 K": [0.022, 0.21, 2.2, 22]}, "b": {"300 K": [0.039, 0.37, 3.0, 20], "600 K": [0.025, 0.25, 2.3, 19], "900 K": [0.02, 0.2, 2.0, 17]}, "c": {"300 K": [0.012, 0.11, 0.89, 3.9], "600 K": [0.0067, 0.066, 0.61, 4.0], "900 K": [0.0052, 0.051, 0.5, 4.2]}}, "undoped_seebeck_coefficient_microvolt_per_K": {"900 K": -320}, "undoped_seebeck_coefficient_with_scattering_by_density_of_states_microvolt_per_K": {"900 K": -112}, "undoped_seebeck_coefficient_by_axis_microvolt_per_K": {"a": {"900 K": -332}, "b": {"900 K": -262}, "c": {"900 K": -459}}, "undoped_conductivity_over_relaxation_time_1e18_per_ohm_m_s": {"900 K": 0.0018}, "undoped_conductivity_over_relaxation_time_by_axis_1e18_per_ohm_m_s": {"a": {"900 K": 0.0026}, "b": {"900 K": 0.0022}, "c": {"900 K": 0.00069}}, "undoped_carriers_of_each_sign_per_cm3": {"900 K": 4e+16}, "fermi_level_below_the_valence_band_top_eV": {"300 K": [-0.08, -0.02, 0.05, 0.18], "600 K": [-0.25, -0.13, -0.01, 0.16], "900 K": [-0.45, -0.27, -0.08, 0.13]}, "conductivity_mass_in_electron_masses": {"300 K": [1.1, 1.2, 1.5, 1.9], "600 K": [1.6, 1.6, 1.7, 1.8], "900 K": [1.8, 1.8, 1.8, 1.9]}, "seebeck_mass_in_electron_masses": {"300 K": [1.1, 1.1, 1.5, 3.1], "600 K": [2.0, 2.0, 2.2, 2.7], "900 K": [2.4, 2.4, 2.4, 2.6]}, "highest_power_factor_over_relaxation_time_1e10_W_per_m_K2_s": {"300 K": 12, "600 K": 29, "900 K": 45}, "doping_at_that_power_factor_per_cm3": {"300 K": 9e+20, "600 K": 1e+21, "900 K": 1e+21}, "seebeck_coefficient_at_that_power_factor_microvolt_per_K": {"300 K": 93, "600 K": 138, "900 K": 175}, "with_a_coefficient_of_at_least_100_microvolt_per_K": {"highest_power_factor_over_relaxation_time_1e10_W_per_m_K2_s": {"300 K": 12}, "doping_at_that_power_factor_per_cm3": {"300 K": 8e+20}, "seebeck_coefficient_at_that_power_factor_microvolt_per_K": {"300 K": 101}}, "gap_of_these_bands_eV": 1.43}, "ground_state": {"method": "r²SCAN", "program": "dft", "energy_above_hull_meV_per_atom": 67, "magnetic_order": "none"}, "notes_on_the_results": {"notes": ["The bands have a gap of 1.43 eV, against a gap of 1.48 eV without spin–orbit coupling.", "Within 0.3 eV of their top, the valence bands have maxima at Γ (one valley), at a point near k = (0.08, 0, 0) (2 valleys, 0.26 eV lower) and at a point near k = (0, 0.67, 0) (2 valleys, 0.27 eV lower). Here k is in the reciprocal axes of the conventional cell. Valleys with a barrier of under 15 meV between them count as one. Where two bands cross, the interpolation can make the crossing look like a valley.", "The sums count the calculated bands' states within 1.2 eV of the band edges, with BoltzTraP2's limit on the Fermi function's argument (fd._FD_XMAX) set to 60. For the second set, our script finds the mean squared velocity at each energy in bins of 0.005 meV, on up to eight randomly shifted k-meshes.", "BoltzTraP2 interpolated the bands from 550 k-points that symmetry leaves distinct, and misses further points near the edges by about 2 meV. The crystal's lattice planes lie up to 10.3 Å apart, so each k-point near a band edge was put on a line of 12 across the zone, at right angles to those planes. As a check, the sums were repeated with lines of half as many, and with a Fourier series that is smoother from one line to the next, each time with other random shifts. That changes the given tables of Seebeck coefficients and conductivities by 3% or less, with a coefficient's size taken as at least 86 μV/K and at most 500. Any that it changes by over 5%, or doesn't give, is null, as is an axis's coefficient wherever its conductivity is. So is any mass or power factor that rests on one, or itself changes by over 10%, or whose best doping isn't settled.", "The undoped values hang on the gap, and the coefficient above all on the assumption that electrons and holes have the same relaxation time. At 900 K they hold only for a perfect crystal, since a real one's defects can outnumber so few carriers. At 300 and 600 K so few carriers cross the gap that they aren't given.", "The highest power factor is sought among the dopings of 10¹⁷ to 10²¹ per cm³ that give the coefficient the carriers' own sign, and leave the Fermi level within 0.5 eV of the gap. At 600 and 900 K it is still rising at one of those limits. At 300 K its coefficient is under 100 μV/K in size, so the carriers' own conduction of heat would leave a poor thermoelectric."]}, "run_times": {"this_property": ["r²SCAN+SOC single point with band energies, 3 runs (12 atoms, 48 k-points): from 14 s (bands at 40 k-points) to 31 s (bands at 151 k-points) on 16 vCPUs (AMD EPYC), summing to 64 s.", "r²SCAN+SOC single point with band energies, 2 runs (12 atoms, 48 k-points): 2.1 min (bands at 169 k-points) and 2.8 min (bands at 168 k-points) on 16 vCPUs (Intel Xeon).", "BoltzTraP2, band interpolation and Boltzmann transport, 3 runs (12 atoms, 14 bands): from 18 s (550 irreducible k-points) to 22 s (387 irreducible k-points) on 4 vCPUs (AMD EPYC), summing to 59 s.", "BoltzTraP2, band interpolation and search for valleys (12 atoms, 14 bands, 219 irreducible k-points): 4 s on 4 vCPUs (AMD EPYC).", "Together these used 1.7 vCPU-hours."]}}